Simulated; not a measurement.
{"formula": "Ba2PtZn3Sn4", "space_group": "P-4m2", "property": "optical response and colour of a metal", "method": {"name": "r²SCAN", "program": "dft", "known_error": "In our tests on 21 metals, its reflectance near 633 nm missed the measured one by 4 percentage points in the median, but by 19 to 28 in copper, TiN and AuAl₂, and in an earlier test by 38 in VN."}, "notes": ["The spectrum is that of independent particles, without local fields or spin–orbit coupling. The free electrons' damping isn't calculated, but taken as 0.1 eV. The transitions between bands are smeared by 0.1 eV, and their lifetimes, which would smooth peaks and dips, are left out.", "A reflectance is a flat surface's at normal incidence, and the colour is that of its mirror reflection in daylight. They and ε are means over polarisations. The film is free-standing and has that mean ε, and the sunlight is AM1.5G. The sphere is far smaller than the wavelength, and a value for a range is a mean over photon energy. The dip is the lowest clear local minimum from 390 to 750 nm, and its place is only rough.", "The lowest plasmon is taken as the first energy at which ε₁ rises through zero with an ε₂ under 2, or under 5 if that zero is sharp. The strongest peak of energy loss can lie far higher. Over 8 eV ε₁ often grazes zero, so the plasmon can be many eV wide, and another zero could have counted. Its energy hasn't been tested against measurement."], "values": {"unscreened_plasma_energy_of_free_electrons_eV": 4.49, "least_unscreened_plasma_energy_over_polarisations_eV": 2.7, "polarisation_of_plasmon_and_onset": "across c", "lowest_plasmon_eV": 11.36, "interband_onset_eV": null, "reflectance_percent": {"450 nm": 53, "550 nm": 58, "633 nm": 54, "650 nm": 53}, "permittivity_at_633_nm": {"ε1": 0.76, "ε2": 21}, "dip_in_reflectance": {"wavelength_nm": 720, "reflectance_percent": 48}, "interband_ε2": {"0.5 eV": 76, "0.75 eV": 51, "1 eV": 33, "1.25 eV": 15, "1.5 eV": 12, "2 eV": 21, "3 eV": 12, "5 eV": 7.3}, "colour_CIELAB": {"L*": 80, "a*": -3, "b*": 4, "C*": 5}, "sunlight_absorbed_by_an_opaque_piece_percent": 39, "daylight_through_a_10_nm_film_percent": 24, "width_of_hyperbolic_range_eV": 0.0, "absorption_of_a_small_sphere_in_water_um2_per_um3": {"400 to 700 nm": 17, "700 to 1350 nm": 7.0}, "mean_interband_ε2_from_800_to_2500_nm": 34}, "structure": {"cell": {"a": 4.772, "c": 11.108}, "sites": [["Ba", "2g", 0, 0.5, 0.2408], ["Pt", "1a", 0, 0, 0], ["Zn", "1b", 0.5, 0.5, 0], ["Zn", "2g", 0, 0.5, 0.6355], ["Sn", "1c", 0.5, 0.5, 0.5], ["Sn", "1d", 0, 0, 0.5], ["Sn", "2g", 0, 0.5, 0.8811]], "relaxed_in": "r²SCAN", "starting_structure": "a calculated one from the Alexandria database"}, "ground_state": {"method": "r²SCAN", "program": "dft", "energy_above_hull_meV_per_atom": 65, "magnetic_order": "none"}, "notes_on_the_results": {"notes": ["The free electrons' plasma energy is 4.49 eV (5.2 across c and 2.7 along c). The plasmon is given for light polarised across c, where the crystal conducts best. That polarisation's ε₁ first rises through zero at 1.80 eV, but with an ε₂ of 18 that is too damped to count as a plasmon. The lowest zero that is sharp, or has little loss, is the plasmon at 11.36 eV.", "Up to 8 eV, the mean ε₂ of the transitions between bands has a local peak of 21 at 2.0 eV. For light polarised across c, the ε₂ of the transitions between bands is already over 1 at 0.3 eV, the lowest energy that is looked at, so no onset is given. A clear window, in which it stays under 1 just above the plasmon, is looked for only where the plasmon lies under 5 eV.", "At 633 nm, by axis, ε is −2.2 + 22i across c and 6.6 + 18i along c. Depending on the polarisation, it reflects 57% across c and 48% along c, a contrast of 10 points by the unrounded values.", "Between 0.5 and 5 eV, a small sphere of it in water absorbs with its most prominent peak at 1.67 eV, where its cross-section for each volume is 11 μm² per μm³ and ε is −3.9 + 14i for the polarisation that absorbs most. By 5 eV that cross-section has risen further, to 74. The sphere's plasmon needs ε₁ near −3.5 and a small ε₂.", "From 3.35 eV to 4.16 eV, ε₁ is negative for one polarisation and positive for another, and that is the widest of several such stretches. But to count as hyperbolic it has to be larger in size than ε₂ in both, and no such range is 0.05 eV wide. Within that stretch it comes nearest at 3.76 eV, where ε is −4.7 + 8.7i across c and 2.1 + 10i along c."]}, "run_times": {"this_property": ["r²SCAN single point with independent-particle optics (10 atoms, 256 k-points, 128-point k-mesh for the optics, 151 bands, k·p interpolation between the k-points): 2.5 min on 4 vCPUs (AMD EPYC)."]}}